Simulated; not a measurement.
{"fragment": "Co(C2H4)Cl", "formula": "CoC2H4Cl", "face": "CoAl(110)", "about": "Part of a network of reactions for the thermal atomic layer deposition of CoAl on itself. The slab was cut from the crystal at rev-vdW-DF2's lattice (a = 2.839 Å), and is 6.2 Å thick, with its lowest 50% of atoms held and Al and Co outermost. It's the face that NiAl and RhAl have lowest in rev-vdW-DF2, and its surface energy is 5% above that of CoAl's own lowest, (210), at the middle of the film's range of chemical potentials. In rev-vdW-DF2's tests of this slab with Cl, CO and an adatom, a finer k-mesh than the energies' moved an energy of adsorption by up to 0.02 eV (0.8%), a wider cell (where the site was the same) by 0.006 eV (0.3%), and more held layers by 0.04 eV (1.9%), where the percentages are of those energies' mean size. The clean slab has no moment in rev-vdW-DF2, but r²SCAN+rVV10 has a magnetic state that is 41 meV an atom lower, which isn't used.", "method": "Plane-wave PAW DFT. rev-vdW-DF2 made the structures and vibrations, from starts that learned potentials proposed, and r²SCAN+rVV10, optB88-vdW and RPBE are single points on those structures. optB88-vdW is close kin to rev-vdW-DF2, so their agreement shows little, and RPBE has no dispersion, so it binds large fragments too weakly. A star marks what is adsorbed. Each fragment is alone in its cell on a clean face, where a film that grows is crowded and rough. Energies are electronic, with no zero-point energy unless they say so. The slab is Al32Co32, with its lowest 32 atoms held, in a cell of 0.91 nm² by 22.5 Å, with a dipole correction. Its k-mesh is 2×2 shifted for structures and 3×3 shifted for energies, which are extrapolated from a Gaussian smearing of 0.2 eV. Each energy had a search for lower electronic states. rev-vdW-DF2's also tested for a magnet, and the other methods have spin only where it found one. Free molecules and solids were relaxed in rev-vdW-DF2 too, in cells and meshes of their own, and each method has one cutoff for them and the slab. Atoms count as bonded within 1.22 times the sum of their covalent radii plus 0.1 Å, and hollows of different stacking aren't told apart. Wavenumbers are with the slab held still, so by the reduced mass the stretch of a bond to one of its atoms is too low, by up to about half where that atom is much the lighter.", "search": "The learned potential PET-MAD relaxed 112 starts, which were made by docking it at random sites. It then tried 64 changes to the lowest. Another learned potential relaxed 144 more starts. DFT relaxed 5 of the proposed structures.", "known_errors": ["Against 9 binding energies of H, O and small molecules on Ru, Rh and Ir, derived from measurements, the mean absolute error was 0.33 eV (29% of the mean size) in rev-vdW-DF2, 0.49 (43%) in r²SCAN+rVV10, 0.33 (29%) in optB88-vdW and 0.29 (25%) in RPBE. In rev-vdW-DF2, all of them were too strong. RPBE's error is mostly that of NH₃ and two alkanes, which it binds too weakly or not at all. In rev-vdW-DF2, 7 differences between them of over 0.2 eV (0.61 on average) were 25% off, and 100% had the right sign. So rev-vdW-DF2 missed our pass mark (0.2 eV and 25%, with differences under 50% off and 85% right in sign). Trends between faces are barely tested. No measured case had a halogen, a precursor or a large ligand, or was on Mo or a compound.", "In all 26 whole reactions that were checked against tabulated enthalpies (of metal halides, carbonyls and RuO₄), all four methods put the way from the gaseous precursor to the film too far uphill, by a mean 1.6 to 1.9 eV a molecule (47% to 57% of the mean size). Their spread doesn't show this error, and how it's shared among the steps is unknown.", "A random 75 early fragments were searched again, about three times as hard and from another seed. In rev-vdW-DF2 that found a state over 0.1 eV lower (3% of a mean formation energy) in 6 of them, by at most 0.8 eV. The larger ones among them had had about 50 to 65 starts on PET-MAD, where later ones have 112."], "first_starts_that_became_something_else_on_PET-MAD": {"CoH(CH2CH)Cl*": 9, "Co(CH2CH)Cl* + H*": 2, "Co(C2H4)* + Cl*": 2, "CoH(C2H2)Cl* + H*": 2}, "formation_energy_eV": {"reaction": "Co(solid) + 2 CH4(g) + HCl(g) → Co(C2H4)Cl* + 2.5 H2(g)", "rev-vdW-DF2": 0.75, "r²SCAN+rVV10": 0.85, "optB88-vdW": 0.81, "RPBE": 2.11, "range": "1.36 eV, 120% of their mean size (0.10 eV without RPBE)", "signs": "agree"}, "in_rev-vdW-DF2": {"bonded": "Co to 2 Al and 2 Co; C to 1 Co; C to 1 Al and 2 Co; H to 1 Co; Cl to 1 Co", "bonds_to_the_slab_Å": {"Co1–Al(s)": [2.27, 2.31], "Co1–Co(s)": [2.51, 2.61], "C2–Co(s)": [2.05], "C5–Co(s)": [2.11, 2.21], "C5–Al(s)": [2.24], "H6–Co(s)": [1.81], "Cl8–Co(s)": [2.29]}, "own_bonds_Å": {"Co1–C2": 1.94, "C2–H3": 1.1, "Co1–H4": 1.66, "C2–H4": 1.2, "C2–C5": 1.47, "C5–H6": 1.15, "C5–H7": 1.11, "Co1–Cl8": 2.16}, "bader_charge_e": -1.6, "bader_charges_e": {"Co1": -0.39, "C2": -0.24, "H3": 0.04, "H4": -0.01, "C5": -0.49, "H6": 0.0, "H7": 0.01, "Cl8": -0.52}, "work_function_eV": {"clean": 5.0, "with_it": 4.61}, "d_band_centre_of_the_bonded_atoms_when_clean_eV": -0.72, "largest_move_of_a_slab_atom_Å": 0.24, "wavenumbers_cm-1": "75 112 160 195 197 219 308 326 335 389 507 677 781 918 1021 1102 1129 1212 1310 1431 2088 2384 2836 2991", "poses_and_their_eV_above_it_on_the_structures_mesh": [["Co to 2 Al and 2 Co; C to 1 Co; C to 1 Al and 2 Co; H to 1 Co; Cl to 1 Co", 0.0], ["Co to 2 Al and 2 Co; C to 1 Co; C to 1 Al and 2 Co; H to 1 Co", 0.05], ["Co to 2 Al and 2 Co; Cl to 1 Co", 0.07], ["Co to 2 Al and 2 Co; C to 1 Co; H to 1 Co; Cl to 1 Co", 0.08], ["Co to 2 Al and 2 Co; C to 1 Co (×2); Cl to 1 Co", 0.44]], "structure_Å": "Co1 0.00 0.00 1.57; C2 1.67 -0.87 2.04; H3 1.69 -1.81 2.61; H4 1.16 -0.07 2.77; C5 2.98 -0.42 1.55; H6 3.16 0.71 1.68; H7 3.83 -0.95 2.04; Cl8 -1.71 1.16 2.20; Al(s) -0.79 -1.39 -0.10; Al(s) 0.88 1.18 -0.15; Co(s) 1.73 -1.17 0.02; Co(s) -1.59 1.00 -0.08; Al(s) 4.21 -1.35 -0.08; Co(s) 3.33 1.00 -0.10"}, "run_times": ["a search for a fragment's poses with the learned potential PET-MAD (72 atoms): 351 s on 16 vCPUs (AMD EPYC).", "relaxations with a learned potential, and not DFT (72 atoms): 35 s on one shared H100.", "rev-vdW-DF2 relaxation of a slab, 6 runs (64 to 72 atoms): 17 to 305 s each on 16 vCPUs (AMD EPYC, Intel Xeon).", "rev-vdW-DF2 single point on a slab, with a search for lower electronic states, 4 runs (64 to 72 atoms): 11 to 807 s each on 16 vCPUs (AMD EPYC, Intel Xeon).", "r²SCAN+rVV10 single point on a slab, with a search for lower electronic states, 2 runs (64 to 72 atoms): 62 to 190 s each on 16 vCPUs (AMD EPYC, Intel Xeon).", "optB88-vdW single point on a slab, with a search for lower electronic states, 2 runs (64 to 72 atoms): 23 to 34 s each on 16 vCPUs (AMD EPYC).", "RPBE single point on a slab, with a search for lower electronic states, 2 runs (64 to 72 atoms): 15 to 31 s each on 16 vCPUs (AMD EPYC).", "rev-vdW-DF2 force constants of an adsorbate by finite differences in the DFT code, 2 runs (72 atoms): 208 to 245 s each on 16 vCPUs (AMD EPYC)."]}